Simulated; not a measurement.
{"formula": "Cs2La10Co2I17", "space_group": "C2/m", "property": "band gap", "method": {"name": "HSE06, without phonons or spin–orbit coupling, but for the values that name the coupling", "program": "dft", "known_error": "We have no test on such magnets, and in our tests on 44 magnetic insulators of 3d metals HSE06 missed the measured gap by 0.7 eV on average."}, "notes": ["Whether the gap is direct is judged in the zone of the magnetic cell, which is twice as large as the crystal's primitive cell and folds its bands.", "If this gap lies between the filled and the empty d levels of Co, HSE06 may overstate it, since in pyrite it sets such levels over 1 eV farther apart than GW does (Zhang and Jiang, 2021, Front. Chem. 9, 747972).", "HSE06 can hold up moments and open a false gap in a compound that is really a metal, as many with one d electron or a mixed valence are.", "That is with the moments along c, and is only an estimate, since a magnet's band edges may be other states in the two methods.", "The remaining notes are on the crystal's structure and ground state.", "r²SCAN+rVV10 can choose the wrong magnetic order, or give one to a crystal that really has none."], "caution": "Some of these results are doubtful; see the notes after them.", "structure": {"cell": {"a": 13.892, "b": 19.122, "c": 9.675, "beta": 94.78}, "sites": [["Cs", "4g", 0, 0.3303, 0], ["La", "4i", 0.0722, 0, 0.665], ["La", "4i", 0.2005, 0, 0.1994], ["La", "4i", 0.3349, 0, 0.5629], ["La", "8j", 0.1393, 0.1545, 0.431], ["Co", "4i", 0.1502, 0, 0.4262], ["I", "2a", 0, 0, 0], ["I", "4i", 0.2863, 0, 0.8776], ["I", "4i", 0.4382, 0, 0.2724], ["I", "8j", 0.0724, 0.1735, 0.7423], ["I", "8j", 0.1393, 0.3313, 0.4165], ["I", "8j", 0.2257, 0.1677, 0.1379]], "relaxed_in": "r²SCAN+rVV10", "starting_structure": "a calculated one from the Open Quantum Materials Database"}, "values": {"band_gap_eV": 0.39, "gap_type": "indirect", "least_direct_gap_eV": 0.5, "band_gap_with_spin_orbit_eV": 0.39, "sizes_of_the_largest_moments_within_atomic_spheres_μB": {"Co": 1.14}}, "ground_state": {"method": "r²SCAN+rVV10", "program": "dft", "energy_above_hull_meV_per_atom": 0, "band_gap_eV": 0.13, "band_gap_with_spin_orbit_eV": 0.13, "magnetic_order": "antiferromagnetic"}, "notes_on_the_results": {"notes": ["The moments change markedly in HSE06: one on Co is 1.14 μB, against 0.26 μB in r²SCAN+rVV10.", "Spin–orbit coupling doesn't change the gap in r²SCAN+rVV10 on this structure, and so is taken not to change HSE06's.", "The coupling changes the ground state's gap by at most a third, and on average narrows its direct gaps by under a third of the least one, so the bands are taken not to be inverted by it.", "The remaining notes are on the crystal's structure and ground state.", "The ground state's band edges weren't searched for again with spin–orbit coupling, so its gap with that may be too wide."]}, "run_times": {"this_property": ["HSE06 single point with band energies, 2 runs (62 atoms, 3 k-points, bands at 2 k-points, spin-polarised): 7.7 to 9.2 min each on 32 vCPUs (Intel Xeon).", "PBEsol+U single point, 5 runs (62 atoms, 3 k-points, spin-polarised): 34 to 52 s each on 16 vCPUs (Intel Xeon), summing to 3.8 min.", "PBEsol+U search for the lowest filling of the orbitals (62 atoms, 3 k-points, spin-polarised, light settings): 10 min on 16 vCPUs (Intel Xeon).", "PBEsol+U single point (62 atoms, 3 k-points, spin-polarised): 5.0 min on 16 vCPUs (Intel Xeon).", "Together these used 14 vCPU-hours."]}}